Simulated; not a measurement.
{"formula": "LaIrSi3", "space_group": "I4mm", "property": "pair of antisites", "of": {"defect": "Ir and Si on each other's sites", "charge": 0}, "method": {"name": "r²SCAN supercell, relaxed in a fixed cell", "program": "dft", "known_error": "It wasn't checked against measurement; in our tests larger cells changed it by up to 0.52 eV, and may change it by more where the two atoms aren't neighbours or leave their sites."}, "notes": ["Two nearby atoms of unlike elements, from among Ir, La and Si, were exchanged in a supercell of 50 atoms that repeats every 9.6 Å, and all atoms were relaxed in the fixed cell.", "An element's sites are numbered in the order in which the structure lists them.", "The values leave out spin–orbit coupling."], "values": {"energy_to_exchange_two_nearby_atoms_eV": 1.43}, "structure": {"cell": {"a": 4.289, "c": 9.866}, "sites": [["La", "2a", 0, 0, 0], ["Ir", "2a", 0, 0, 0.3443], ["Si", "2a", 0, 0, 0.5861], ["Si", "4b", 0, 0.5, 0.2368]], "relaxed_in": "r²SCAN", "starting_structure": "a measured one from the Crystallography Open Database"}, "ground_state": {"method": "r²SCAN", "program": "dft", "energy_above_hull_meV_per_atom": 0, "magnetic_order": "none"}, "notes_on_the_results": {"notes": ["The cheapest pair that stays exchanged is Ir–Si1 (2.39 Å), whose exchange takes 1.43 eV.", "The mean distance to the atoms that were nearest to each site goes from 2.39 to 2.51 Å with Si on Ir's site (1 Ir and 4 Si) and from 2.56 to 2.44 Å with Ir on Si1's site (5 Si).", "The final run's finer k-points raised the swap's energy by 0.11 eV, which is included. A learned potential (PET-OMat) gave DFT its first guesses, and found no other low minimum by pushing the atoms around this pair, leaving aside any in which it goes back. Also relaxed: Ir–Si2 (2.39 Å), 0.99 eV higher; La–Si2 (3.37 Å), 3.95 eV higher; La–Si1 (4.08 Å), 4.79 eV higher; La–Si2 (5.33 Å) from its first guess, 4.93 eV higher; La–Si2 (5.33 Å) from a pushed guess, 4.99 eV higher. Part of that comparison is only on the relaxation's coarser k-points. La–Si1 (3.15 Å) and La–Si2 (3.17 Å) don't count, since on relaxing one of the two atoms goes back to its own site. Further pairs were relaxed only with that potential, which puts La–Si2 (5.45 Å) and Ir–La (3.40 Å) higher, though it can misrank them."]}, "run_times": {"this_property": ["The learned potential PET-OMat, relaxations of a supercell with an antisite pair, 2 runs (50 atoms): 35 s (6 defect positions) and 46 s (3 defect positions) on 16 vCPUs (AMD EPYC).", "r²SCAN relaxation in a fixed cell, 11 runs (50 atoms, 18 k-points): from 28 s (4 steps) to 99 s (17 steps) on 16 vCPUs (AMD EPYC), summing to 9.4 min.", "r²SCAN single point, 20 runs (50 atoms): from 36 s (18 k-points, spin-polarised) to 3.5 min (180 k-points) on 16 vCPUs (AMD EPYC), summing to 21 min.", "r²SCAN single point, 2 runs (5 atoms): 11 s (180 k-points) and 53 s (1,800 k-points) on 4 vCPUs (AMD EPYC).", "Together these used 8.5 vCPU-hours.", "Its runs, timed or not, include those on the perfect crystal."]}}